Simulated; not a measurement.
{"material": "amorphous Si₉₂Al₈ oxynitride with 74% N", "family": "silicate glasses and oxynitrides", "design": {"base": "Si", "second": "Al", "second_percent": 8, "third": null, "third_percent": 0, "fourth": null, "fourth_percent": 0, "nitrogen": 74}, "nominal_atomic_percent": {"Al": 3.29, "N": 43.56, "O": 15.3, "Si": 37.85}, "method": "One cell of this glass, which learned potentials quenched from the melt and DFT then relaxed. One cell's values scatter about the glass's. Springs kept the hot anions from pairing. So fast a quench leaves more disorder than a real glass has, and the composition may really crystallise or unmix. VASP then calculated the cells in r²SCAN+rVV10 at one k-point, without spin. A cell counts as relaxed if no force is over 0.15 eV/Å. A learned potential proposes how the ions follow a strain or a field, and directions in which it slides are pinned. That can leave one cell's modulus a fifth too high. The moduli are Voigt's averages, an upper bound. Neighbours are counted within 1.32 times the cation's usual distance to its three nearest anions, and their means are over the cations. The mean bond length averages each kind of bond's median. The formation energy is from the elements' crystals and molecules, whose runs had their own cutoff and k-meshes, with no correction. The electrons' responses are plain r²SCAN's. The spectrum is of independent electrons on a finer mesh, with the empty bands raised by HSE06's shift. Tauc's line is fitted where α is 30,000 to 200,000 per cm, and no gap is given where it ends well below the cells' lowest transitions. The index is at 633 nm, from ε∞ in a finite field, with that spectrum's dispersion.", "check_against_measurements": {"summary": "Against measurements on dense films and bulk glasses of oxides and oxynitrides, this method's mean error, and its root-mean-square error in a change, were: density 1% low and 5% (45 cases); Young's modulus 18% low and 21% (29 cases); index 1% high and 3% (34 cases); dielectric constant κ 3% low and 37% (76 cases); Tauc gap 13% low and 23% (31 cases, and 1 with no value). Over amorphous materials of all sorts, they were 1% high and 2% for 50 bond lengths, and 1% high and 13% for 53 coordination numbers. No formation energy or thermal conductivity was compared.", "properties": {"density": {"bar": "met", "least_change_taken_as_resolved": "12%"}, "Young's modulus": {"bar": "missed, with an error in a change of 21% (23% among films), against a bar of 11% and 64% for predicting no change", "least_change_taken_as_resolved": "26%"}, "refractive index": {"bar": "missed, with an error in a change of 4.1% among films, against a bar of 3.5% and 19% for predicting no change", "least_change_taken_as_resolved": "7%"}, "dielectric constant κ": {"bar": "missed, with an error in a change of 37% (45% among films), against a bar of 15% and 90% for predicting no change", "least_change_taken_as_resolved": "45%"}, "Tauc gap": {"bar": "missed, with an error in a change of 23%, against a bar of 9% and 39% for predicting no change", "least_change_taken_as_resolved": "26%"}, "mean bond length": {"bar": "missed, with an error in a change of 2.7% among films, against a bar of 2% and 22% for predicting no change", "least_change_taken_as_resolved": "4%"}, "mean coordination number": {"bar": "missed, with an error in a change of 13% (15% among films), against a bar of 10% and 69% for predicting no change", "least_change_taken_as_resolved": "17%"}}}, "atoms_in_the_cell": {"Al": 3, "N": 45, "O": 15, "Si": 39}, "density_g_per_cm3": 2.901, "youngs_modulus_gpa": 196.675, "mean_coordination": 3.976, "mean_bond_length_angstrom": 1.722, "formation_energy_ev_per_atom": -1.477, "bulk_modulus_gpa": 134.52, "shear_modulus_gpa": 78.274, "failures": [], "structure_from_the_learned_potential": {"cubic_cell_side_angstrom": 10.545, "positions_angstrom": {"Al": [[9.371, 5.293, 6.783], [3.209, 5.081, 6.623], [2.605, 9.11, 9.799]], "N": [[0.848, 4.994, 2.817], [1.907, 4.158, 5.589], [0.836, 9.018, 10.32], [0.883, 6.361, 10.517], [7.822, 1.143, 7.473], [1.606, 9.48, 5.265], [2.424, 10.445, 7.977], [6.321, 3.866, 1.039], [6.508, 4.66, 3.828], [10.508, 2.475, 1.508], [0.87, 3.828, 9.785], [10.208, 7.604, 2.096], [2.329, 1.346, 2.062], [10.146, 1.294, 5.885], [2.751, 1.422, 5.491], [3.573, 7.549, 10.042], [0.65, 2.572, 3.92], [1.248, 8.012, 7.176], [8.684, 3.877, 2.865], [3.457, 4.857, 0.248], [8.85, 7.166, 6.728], [9.907, 0.235, 3.037], [8.561, 9.643, 5.604], [8.896, 10.218, 0.092], [2.473, 7.05, 1.992], [8.818, 5.007, 9.786], [3.679, 5.149, 3.608], [9.093, 3.596, 7.44], [6.082, 1.168, 9.86], [6.178, 8.88, 0.02], [4.941, 1.498, 7.158], [0.091, 5.893, 7.965], [4.642, 1.835, 1.446], [8.816, 7.618, 10.174], [10.109, 9.693, 7.961], [3.668, 10.304, 0.072], [3.56, 6.91, 6.136], [7.367, 1.228, 1.905], [7.772, 6.231, 1.669], [2.994, 2.23, 9.659], [1.43, 6.729, 4.442], [6.142, 6.121, 9.969], [0.579, 1.129, 9.644], [4.667, 2.451, 4.092], [4.222, 9.57, 5.892]], "O": [[1.408, 2.401, 7.349], [9.06, 4.941, 5.147], [3.862, 10.467, 3.512], [3.074, 4.623, 8.245], [4.606, 3.985, 5.93], [8.9, 2.475, 9.931], [6.717, 3.326, 8.588], [6.352, 7.835, 5.812], [4.999, 6.488, 1.531], [4.994, 9.695, 8.441], [7.804, 2.61, 5.247], [7.612, 9.244, 8.356], [4.59, 7.774, 3.829], [7.946, 9.057, 2.241], [8.301, 7.329, 4.088]], "Si": [[0.713, 1.438, 2.623], [2.579, 6.421, 0.372], [8.779, 2.22, 6.52], [2.616, 3.897, 9.59], [4.766, 7.956, 5.475], [7.831, 9.028, 9.972], [4.937, 4.145, 4.199], [5.235, 10.23, 9.987], [3.917, 6.681, 2.843], [10.245, 7.496, 7.601], [10.462, 7.728, 0.383], [6.354, 1.75, 8.261], [8.013, 3.993, 4.425], [4.259, 2.288, 5.771], [8.479, 0.04, 1.822], [1.861, 1.482, 8.576], [8.5, 10.139, 7.326], [8.31, 3.606, 8.935], [2.034, 7.674, 5.692], [1.281, 2.486, 5.617], [5.212, 7.472, 10.518], [8.52, 7.561, 2.519], [7.319, 4.665, 2.242], [3.048, 10.371, 4.905], [4.16, 10.465, 7.321], [3.909, 1.452, 2.907], [1.144, 9.693, 6.993], [3.268, 1.32, 0.571], [6.273, 1.988, 0.956], [10.341, 10.203, 9.717], [5.185, 5.011, 0.44], [7.848, 6.195, 10.48], [1.954, 5.025, 4.159], [0.943, 6.727, 2.786], [10.467, 2.517, 10.398], [10.369, 3.644, 2.777], [9.62, 0.144, 4.718], [7.969, 7.961, 5.526], [0.03, 5.265, 9.499]]}}, "structure_relaxed_by_dft": {"cubic_cell_side_angstrom": 10.541, "positions_angstrom": {"Al": [[9.342, 5.221, 6.757], [3.223, 5.092, 6.631], [2.601, 9.12, 9.785]], "N": [[0.818, 5.016, 2.848], [1.9, 4.157, 5.613], [0.827, 9.009, 10.269], [0.886, 6.355, 10.477], [7.755, 1.139, 7.441], [1.622, 9.478, 5.324], [2.442, 10.417, 8.017], [6.32, 3.862, 1.028], [6.483, 4.678, 3.806], [10.501, 2.5, 1.531], [0.9, 3.813, 9.793], [10.203, 7.603, 2.076], [2.333, 1.346, 2.054], [10.055, 1.345, 5.808], [2.746, 1.42, 5.522], [3.572, 7.555, 10.021], [0.679, 2.58, 3.917], [1.211, 8.014, 7.216], [8.665, 3.88, 2.853], [3.465, 4.858, 0.248], [8.851, 7.11, 6.718], [9.923, 0.224, 3.012], [8.567, 9.623, 5.607], [8.899, 10.22, 0.084], [2.466, 7.048, 1.984], [8.835, 4.998, 9.762], [3.659, 5.155, 3.609], [9.039, 3.566, 7.424], [6.087, 1.167, 9.872], [6.198, 8.872, 0.006], [4.912, 1.523, 7.177], [0.136, 5.765, 7.896], [4.65, 1.831, 1.46], [8.828, 7.605, 10.153], [10.135, 9.912, 7.941], [3.68, 10.292, 0.078], [3.546, 6.924, 6.162], [7.378, 1.228, 1.915], [7.77, 6.233, 1.652], [3.042, 2.231, 9.645], [1.429, 6.749, 4.455], [6.145, 6.119, 9.955], [0.668, 1.127, 9.755], [4.635, 2.462, 4.099], [4.24, 9.578, 5.903]], "O": [[1.335, 2.333, 7.358], [9.072, 4.895, 5.119], [3.844, 10.468, 3.525], [3.093, 4.596, 8.241], [4.61, 4.006, 5.931], [8.939, 2.453, 9.907], [6.707, 3.328, 8.623], [6.353, 7.808, 5.816], [4.991, 6.489, 1.53], [5.028, 9.71, 8.435], [7.689, 2.641, 5.244], [7.662, 9.23, 8.338], [4.572, 7.771, 3.841], [7.946, 9.052, 2.231], [8.301, 7.317, 4.086]], "Si": [[0.716, 1.443, 2.62], [2.581, 6.426, 0.359], [8.698, 2.219, 6.482], [2.643, 3.887, 9.598], [4.763, 7.959, 5.492], [7.849, 9.022, 9.954], [4.917, 4.152, 4.191], [5.246, 10.224, 9.994], [3.906, 6.684, 2.841], [10.273, 7.336, 7.55], [10.463, 7.725, 0.358], [6.332, 1.755, 8.269], [7.974, 3.995, 4.402], [4.244, 2.303, 5.781], [8.489, 0.037, 1.81], [1.875, 1.477, 8.601], [8.518, 10.168, 7.318], [8.311, 3.585, 8.935], [2.02, 7.693, 5.713], [1.269, 2.481, 5.625], [5.218, 7.48, 10.478], [8.517, 7.555, 2.511], [7.31, 4.673, 2.227], [3.051, 10.371, 4.928], [4.159, 10.471, 7.334], [3.9, 1.452, 2.91], [1.125, 9.701, 7.043], [3.281, 1.316, 0.569], [6.279, 1.985, 0.965], [10.348, 10.236, 9.703], [5.191, 5.017, 0.435], [7.856, 6.188, 10.458], [1.939, 5.025, 4.177], [0.938, 6.746, 2.796], [10.494, 2.52, 10.419], [10.358, 3.655, 2.8], [9.57, 0.155, 4.684], [7.969, 7.947, 5.53], [0.055, 5.234, 9.471]]}}, "run_times": ["melt and quench on the learned potential PET-MAD-S 1.6 (with VASP's single points, to correct its pressure), 6 runs (100 to 102 atoms): 3,693 to 6,710 s each on 4 vCPUs (AMD EPYC, Intel Xeon).", "r²SCAN+rVV10 relaxation in VASP, 6 runs (100 to 102 atoms): 167 to 1,469 s each on 16 vCPUs (AMD EPYC, Intel Xeon).", "r²SCAN response to a field in VASP, 4 runs (100 to 102 atoms): 747 to 1,206 s each on 16 vCPUs (AMD EPYC, Intel Xeon).", "r²SCAN+rVV10 force constants in VASP, 4 runs (100 to 102 atoms): 469 to 713 s each on 16 vCPUs (AMD EPYC).", "r²SCAN+rVV10 elastic constants in VASP, 6 runs (100 to 102 atoms): 567 to 947 s each on 16 vCPUs (AMD EPYC, Intel Xeon).", "HSE06 levels in VASP, 4 runs (100 to 102 atoms): 85 to 125 s each on 16 vCPUs (AMD EPYC, Intel Xeon).", "r²SCAN optical spectrum in VASP, 4 runs (100 to 102 atoms): 426 to 528 s each on 16 vCPUs (AMD EPYC, Intel Xeon)."]}